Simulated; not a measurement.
{"formula": "C36H30N4", "space_group": "P-1", "property": "effective masses", "method": {"name": "r²SCAN+rVV10 without spin–orbit coupling or phonons, as the bare bands' conductivity masses, averaged over each edge's carriers at 300 K", "program": "The DFT code and BoltzTraP2 26.3.1"}, "notes": ["A carrier's mass is the harmonic mean over directions.", "The distance to the next band is the least at one k-point, among the states within 0.1 eV of the edge.", "A density-of-states mass gives the effective density of states at 300 K, and can lie under the conductivity mass where a band isn't parabolic.", "Values are capped at 50 mₑ. A heavier mass is only rough, and the interpolation's noise can make it far too light.", "Coordinates of k are in the reciprocal axes of the conventional cell."], "caution": "Some of these results are doubtful; see the notes after them.", "structure": {"cell": {"a": 6.779, "b": 9.393, "c": 10.614, "alpha": 96.45, "beta": 97.2, "gamma": 94.26}, "sites": [["C", "2i", -0.0071, 0.2006, 0.0557], ["C", "2i", 0.0216, 0.4406, 0.616], ["C", "2i", 0.071, 0.6445, 0.4994], ["C", "2i", 0.0901, 0.5798, 0.6157], ["C", "2i", 0.123, 0.8535, 0.3846], ["C", "2i", 0.1416, 0.7875, 0.4984], ["C", "2i", 0.2101, 0.2617, 0.0575], ["C", "2i", 0.2164, 0.3594, 0.9521], ["C", "2i", 0.2376, 0.8746, 0.6096], ["C", "2i", 0.2901, 0.3395, 0.1899], ["C", "2i", 0.2989, 0.2606, 0.2945], ["C", "2i", 0.3403, 0.138, 0.0275], ["C", "2i", 0.3592, 0.4846, 0.2117], ["C", "2i", 0.3804, 0.3219, 0.4179], ["C", "2i", 0.3937, 0.241, 0.5243], ["C", "2i", 0.4444, 0.5511, 0.3337], ["C", "2i", 0.4564, 0.4686, 0.4382], ["C", "2i", 0.4772, 0.3017, 0.6438], ["H", "2i", 0.0205, 0.874, 0.8734], ["H", "2i", 0.0367, 0.3921, 0.7041], ["H", "2i", 0.0638, 0.857, 0.0385], ["H", "2i", 0.1023, 0.7126, 0.9247], ["H", "2i", 0.1613, 0.6436, 0.7033], ["H", "2i", 0.1186, 0.4463, 0.9625], ["H", "2i", 0.1666, 0.294, 0.8604], ["H", "2i", 0.2444, 0.1477, 0.2803], ["H", "2i", 0.2878, 0.0813, 0.9323], ["H", "2i", 0.3377, 0.0608, 0.0968], ["H", "2i", 0.3364, 0.1286, 0.5083], ["H", "2i", 0.3672, 0.4074, 0.9492], ["H", "2i", 0.3498, 0.5501, 0.1337], ["H", "2i", 0.496, 0.1796, 0.0295], ["H", "2i", 0.486, 0.2373, 0.7228], ["N", "2i", 0.1083, 0.9081, 0.2916], ["N", "2i", 0.3193, 0.9474, 0.6992]], "relaxed_in": "r²SCAN+rVV10", "starting_structure": "a measured one from the Crystallography Open Database"}, "values": {"electron_mass_mₑ": 5.7, "electron_masses_by_direction_mₑ": {"at 6° from b": 2.1, "at 2° from a": 22, "normal to the ab plane": "over 50"}, "electron_density_of_states_mass_mₑ": 8.1, "effective_density_of_conduction_states_at_300_K_per_cm3": 5.8e+20, "conduction_bottom_at": "near k = (−0.21, 0.04, 0.07)", "distance_to_the_next_conduction_band_eV": 1.93, "hole_mass_mₑ": 24, "hole_masses_by_direction_mₑ": {"along a": 9.6, "at 7° from b": "over 50", "at 4° from the normal to the ab plane": "over 50"}, "hole_density_of_states_mass_mₑ": 13, "effective_density_of_valence_states_at_300_K_per_cm3": 1.2e+21, "valence_top_at": "zone-boundary point k = (−0.5, 0.5, 0.5)", "distance_to_the_next_valence_band_eV": 0.46}, "ground_state": {"method": "r²SCAN+rVV10", "program": "dft", "energy_above_hull_meV_per_atom": 197, "magnetic_order": "none"}, "notes_on_the_results": {"notes": ["Electrons, whose edge lies at a point near k = (−0.21, 0.04, 0.07): 2.09 mₑ at 6° from b, 22.4 at 2° from a and 380 normal to the ab plane, with a harmonic mean of 5.71. Their density-of-states mass, with all bands and valleys, is 8.09 mₑ. At the edge's own wavevector, the next band lies 2.07 eV higher. Among the states within 0.1 eV of the edge, that vertical distance falls to about 1.93 eV.", "Holes, whose edge lies at the zone-boundary point k = (−0.5, 0.5, 0.5): 9.57 mₑ along a, 67 at 7° from b and 150 at 4° from the normal to the ab plane, with a harmonic mean of 23.8. Their density-of-states mass, with all bands and valleys, is 13.3 mₑ. At the edge's own wavevector, the next band lies 0.62 eV lower. Among the states within 0.1 eV of the edge, that vertical distance falls to about 0.46 eV.", "HSE06 puts the conduction bottom at Γ, so the electrons' masses may differ from these.", "The remaining notes are on the crystal's structure and ground state.", "Its volume ends 8% smaller than in the measured structure from which it began. The calculation leaves out thermal and zero-point expansion.", "In our tests on crystals of molecules, so narrow a gap in r²SCAN+rVV10 was typically 25 to 40% narrower than HSE06's, which may itself be too narrow."], "on_the_method": {"known_error": "We have no test on crystals of molecules or on bands as narrow as its electrons' and holes', whose masses depend strongly on the functional, and whose real carriers often hop as small polarons."}}, "run_times": {"this_property": ["r²SCAN+rVV10 single point with band energies, 5 runs (70 atoms, 40 k-points): from 8 s (bands at 2 k-points) to 1.7 min (bands at 320 k-points) on 16 vCPUs, summing to 4.5 min.", "BoltzTraP2, band interpolation and Boltzmann transport (70 atoms, 2 bands, 307 irreducible k-points): 2 s on 4 vCPUs (Intel Xeon).", "Together these used 71 vCPU-minutes."]}}